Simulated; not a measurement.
{"film": "amorphous InGaZnO₄ of low density (5.53 g/cm³)", "defect": "one added H", "method": "Plane-wave PAW DFT in VASP 6.6.1, with the potentials In_d, Ga_d_GW, Zn, O and H, at 450 eV, in a periodic amorphous cell of about 72 metal atoms, made self-consistent at the one k-point (¼, ¼, ¼). Each run begins with a rough one in PBEsol, which in a charged cell gives a BRMIX warning, as it starts from neutral atoms. Every run is a single point at a structure that r²SCAN relaxed in our DFT code, in a cell that a learned potential had quenched. A defect's structure is a minimum from a search about one site. It needn't be the lowest there, nor its charge the stable one. The cell has one defect for about 100 O, and a uniform background cancels any charge. Its O are matched to the perfect film's by the least movement, which also names any vacant site, and a distance from the defect is from the nearest of that site and its H. The O K edge is the absorption of X-rays by one O's 1s electron, in the dipole approximation, as the mean of three polarisations. The cell is made self-consistent, without spin, with a whole 1s electron or half of one taken from that O and from the cell, in the meta-GGA r²SCAN or LAK. With that density held, the empty levels are found at four special k-points. A line's energy is its level, plus the cost in total energy of the whole hole in the same functional, plus one constant for each method, which puts crystalline ZnO's highest peak at 537.6 eV, the median of seven published spectra, which span 1.1 eV. Lines are Gaussians, 1 eV wide at half height, and there are no vibrations or excitations of a second electron. Everything is for 528 to 548 eV. The edge is where the cross-section first reaches 0.25 Mb, the mean energy is weighted by it, and a peak is a maximum that stands out by 3% of the highest. An initial-state shift is the depth of r²SCAN's 1s level with no hole, less the mean in the perfect cell. For that, the levels of the half of the atoms that lie furthest from the defect are aligned with the perfect cell's. The O is the hydroxyl's, or at a vacancy the one within 4 Å whose level the vacancy changes most, up or down. It's compared with the O at the same site of the perfect film. A film's spectrum would be the mean over all its O. The initial-state shifts aren't corrected for the charged defect's periodic images or background. In, Ga and Zn count as bonded to O within 2.65, 2.35 and 2.5 Å, and to H within 2.45, 2.2 and 2.25, and H to O within 1.3.", "film's_making": "The film is modelled by 8 cubic, periodic and stoichiometric cells of 168 atoms, with no surface and no hydrogen of their own. A learned potential cooled each from a melt, at 10 K/ps from 1,900 to 700 K, in a swollen box that it then released, which left it less dense, with wider voids. r²SCAN relaxed the cells to zero pressure, though a cube keeps a shear stress of about 1 GPa, and aged them: it put a vacancy (neutral, and +2) or a proton at each O, or a hydride beside each metal atom, relaxed, undid that and relaxed again, and kept any form that was over 0.04 eV lower with no O–O or metal–metal bond. A wider search can still find lower ones. A sputtered or ALD film isn't made so, and its structure may differ.", "known_errors": "At three sites in r²SCAN with a whole hole, a 3×3×3 mesh in place of the four k-points changed the cross-section by 1% on average, and moved the edge and peaks by at most 0.1 eV, though a faint peak can come or go. No larger cell was tried, and no second code has repeated a spectrum.", "lab_check": "Six measured peaks of crystalline β-Ga₂O₃, In₂O₃ and Mg(OH)₂ were compared with our nearest ones. On the scale that we had fixed beforehand, from the highest peaks of ZnO and MgO, r²SCAN's with a whole hole were 1.0 eV off on average, or 30% of the peaks' spacing, which misses our bar of 15%. That matched different peaks of MgO, so after seeing the spectra we set the scale here on ZnO alone. On it the miss is 0.5 eV (15%) with a whole hole in either functional, which is no fresh test. Half a hole does as well on the oxides, but gives no separate first peak in the hydroxide. The heights weren't checked, and we found no measured spectrum of a film like these or of a defect.", "series": "O K edges: added H atoms in amorphous InGaZnO₄ of low density (5.53 g/cm³)", "cell": {"name": "cell 7, site 136", "atoms_with_no_defect": "In24 Ga24 Zn24 O96", "side_Å": 13.14, "film's_density_g/cm³": 5.53}, "charge": "+1", "hydrogen_is": "a hydroxyl", "atoms_within_4_Å_of_the_defect_or_described_below,_by_their_numbers_in_this_cell,_xyz_in_Å": "H 168: 0.00 0.00 0.00; O 128: -0.49 -0.74 -0.42; O 153: 0.21 1.97 0.52; Ga 41: -1.04 0.07 -2.20; In 16: -1.69 -1.86 0.87; Ga 31: -1.56 2.28 0.17; O 109: -1.99 1.43 -1.41; Zn 54: 0.83 1.47 2.32; O 158: 0.54 -0.37 -2.98; O 154: 2.15 0.14 2.22; O 136: -2.58 1.30 1.39; O 115: 2.66 1.15 -1.40; In 14: 2.27 2.63 0.04; Zn 66: 0.82 -2.17 -2.59; Zn 48: 3.41 -0.68 -1.04; Zn 56: 1.73 1.05 -3.17; O 167: 2.02 -3.00 1.08; Ga 45: 2.85 -1.54 2.08; O 144: 2.47 -2.44 -1.69; O 122: -2.67 -2.85 -0.71; O 119: -2.10 -1.01 -3.22", "O": "atom 128", "is": "a hydroxyl's O", "neighbours_(and_how_many_O_each_metal_has)": "Ga at 2.03 Å (5 O), In at 2.08 Å (4 O); H at 0.981 Å", "from_the_defect_Å": 0.98, "in_the_perfect_film": "Ga at 1.88 Å (4 O), In at 2.01 Å (4 O), Zn at 2.05 Å (4 O)", "moved_from_there_Å": 0.49, "initial-state_shift_in_r²SCAN_eV": 1.32, "of_which_the_change_from_the_perfect_film_eV": 1.33, "absorption_in_the_perfect_film": {"cross-section_in_Mb_at_every_0.5_eV_from_528_eV": {"r²SCAN, whole hole": "0.00 0.00 0.00 0.00 0.04 0.20 0.37 0.34 0.33 0.41 0.49 0.62 0.79 0.85 0.84 0.82 0.79 0.81 0.91 0.91 0.78 0.66 0.57 0.49 0.45 0.44 0.47 0.46 0.39 0.35 0.33 0.34 0.36 0.38 0.37 0.32 0.28 0.29 0.31 0.33 0.37", "r²SCAN, half a hole": "0.00 0.00 0.00 0.01 0.04 0.18 0.36 0.45 0.46 0.42 0.44 0.56 0.69 0.77 0.86 0.88 0.85 0.95 1.10 1.10 0.98 0.87 0.80 0.73 0.62 0.62 0.62 0.54 0.48 0.44 0.42 0.43 0.46 0.46 0.40 0.33 0.32 0.34 0.35 0.38 0.41", "LAK, whole hole": "0.00 0.00 0.00 0.01 0.08 0.28 0.35 0.29 0.32 0.41 0.49 0.64 0.80 0.85 0.81 0.77 0.78 0.83 0.92 0.90 0.74 0.59 0.49 0.45 0.44 0.45 0.48 0.44 0.36 0.33 0.31 0.33 0.36 0.37 0.35 0.31 0.28 0.30 0.31 0.33 0.38"}, "peaks_in_eV_(and_Mb)": {"r²SCAN, whole hole": "531.1 (0.37), 534.5 (0.85), 537.2 (0.93), 541.2 (0.48), 544.6 (0.38)", "r²SCAN, half a hole": "531.9 (0.46), 535.3 (0.89), 537.2 (1.12), 544.3 (0.46)", "LAK, whole hole": "530.8 (0.35), 534.4 (0.85), 537.2 (0.93), 541.0 (0.48), 544.5 (0.37)"}, "edge_eV": {"r²SCAN, whole hole": 530.62, "r²SCAN, half a hole": 530.68, "LAK, whole hole": 530.42}, "mean_energy_eV": {"r²SCAN, whole hole": 538.25, "r²SCAN, half a hole": 538.51, "LAK, whole hole": 538.2}}, "absorption_with_the_defect": {"cross-section_in_Mb_at_every_0.5_eV_from_528_eV": {"r²SCAN, whole hole": "0.00 0.00 0.00 0.00 0.00 0.00 0.00 0.01 0.10 0.29 0.30 0.26 0.33 0.50 0.64 0.80 1.15 1.46 1.38 1.11 0.95 0.91 0.92 0.83 0.66 0.56 0.54 0.52 0.45 0.36 0.32 0.33 0.33 0.34 0.36 0.43 0.47 0.45 0.41 0.35 0.32", "r²SCAN, half a hole": "0.00 0.00 0.00 0.00 0.00 0.00 0.00 0.01 0.09 0.27 0.39 0.36 0.36 0.37 0.41 0.51 0.69 0.93 1.03 0.97 1.02 1.16 1.31 1.27 1.05 0.85 0.85 0.85 0.69 0.51 0.44 0.41 0.38 0.38 0.44 0.51 0.55 0.54 0.48 0.40 0.36", "LAK, whole hole": "0.00 0.00 0.00 0.00 0.00 0.00 0.00 0.02 0.14 0.31 0.26 0.24 0.33 0.52 0.67 0.87 1.22 1.45 1.32 1.07 0.90 0.87 0.90 0.82 0.63 0.50 0.48 0.51 0.47 0.39 0.33 0.32 0.31 0.32 0.34 0.40 0.46 0.46 0.41 0.35 0.32"}, "peaks_in_eV_(and_Mb)": {"r²SCAN, whole hole": "532.7 (0.32), 536.6 (1.48), 546.1 (0.47)", "r²SCAN, half a hole": "536.9 (1.03), 539.1 (1.33), 546.1 (0.55)", "LAK, whole hole": "532.6 (0.32), 536.5 (1.45), 546.2 (0.47)"}, "edge_eV": {"r²SCAN, whole hole": 532.38, "r²SCAN, half a hole": 532.45, "LAK, whole hole": 532.28}, "mean_energy_eV": {"r²SCAN, whole hole": 539.24, "r²SCAN, half a hole": 539.86, "LAK, whole hole": 539.19}}, "change_from_the_perfect_film_eV": {"edge": {"r²SCAN, whole hole": 1.76, "r²SCAN, half a hole": 1.77, "LAK, whole hole": 1.86}, "mean energy": {"r²SCAN, whole hole": 0.98, "r²SCAN, half a hole": 1.35, "LAK, whole hole": 0.99}}, "run_times": ["r²SCAN ground state, with core levels and field gradients, in VASP, 2 runs (168 to 169 atoms): 681 to 767 s each on 16 vCPUs (Intel Xeon).", "r²SCAN single point with a core hole, and its absorption at that density, in VASP, 2 runs (168 to 169 atoms): 2,526 to 4,290 s each on 16 vCPUs (AMD EPYC, Intel Xeon).", "r²SCAN single point with half a core hole, and its absorption at that density, in VASP, 2 runs (168 to 169 atoms): 2,991 to 3,162 s each on 16 vCPUs (AMD EPYC).", "LAK single point with a core hole, and its absorption at that density, in VASP, 2 runs (168 to 169 atoms): 1,749 to 2,074 s each on 16 vCPUs (AMD EPYC, Intel Xeon).", "LAK ground state, with core levels and field gradients, in VASP, 2 runs (168 to 169 atoms): 753 to 838 s each on 16 vCPUs (AMD EPYC, Intel Xeon)."]}